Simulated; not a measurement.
{"formula": "Bi2GeO5", "space_group": "Cmc2_1", "property": "point defect", "of": {"defect": "O vacancy", "site": ["O", "8b", 0.2481, 0.0146, 0.7236]}, "method": {"name": "r²SCAN supercell at one k-point, searched from several starting structures in PBEsol, corrected for its size, and set against HSE06's band edges, with the energies of the states that are stable or nearly so from a larger supercell of 144 atoms", "program": "VASP 6.6.1, with our DFT code for the band edges and the permittivity, and pydefect 0.10.1 for the correction", "known_error": "Seven anion vacancies' levels were 0.6 eV from measured ones on average; formation energies were 0.5 eV off for Schottky and Frenkel pairs, nearly all in halides, and a like calculation of neutral oxygen vacancies was 0.8 eV off; those tests had no larger supercell."}, "notes": ["An element's sites are numbered in the order in which the structure lists them. In such a compound of Bi, HSE06's gap may be too wide as well as too narrow, and the levels' depths err with it. The edges' error also passes into the formation energies of charged states, and of those with a shallow or localised carrier.", "The remaining notes are on the crystal's structure and ground state.", "With spin–orbit coupling a gap in r²SCAN is usually too narrow, so it needn't be nearer the real one than the gap without."], "caution": "Some of these results are doubtful; see the notes after them.", "structure": {"cell": {"a": 15.722, "b": 5.519, "c": 5.401}, "sites": [["Bi", "8b", 0.1684, 0.2193, 0], ["Ge", "4a", 0, 0.3138, 0.4578], ["O", "4a", 0, 0.4163, 0.7719], ["O", "8b", 0.0959, 0.1682, 0.4065], ["O", "8b", 0.2481, 0.0146, 0.7236]], "relaxed_in": "r²SCAN", "starting_structure": "a calculated one from the Materials Project"}, "values": {"host_band_gap_eV": 3.76, "stable_charges": [2, 0], "further_charges_may_be_stable": true, "transition_levels": [{"charges": "+2/0", "above_valence_band_eV": 2.61, "below_conduction_band_eV": 1.15}], "formation_energy_with_fermi_level_at_valence_band_top_eV": {"+2": -3.51, "+1": -0.73, "0": 1.71}, "formation_energy_with_fermi_level_in_mid_gap_eV": 0.25, "growth_for_these_energies": {"favours_the_defect": "most", "chemical_potentials_from_elements_at_0_K_eV": {"O": -2.18}, "in_equilibrium_with": ["the phases into which the crystal would decompose, in its place", "elemental Bi", "solid Bi₄Ge₃O₁₂ from the Materials Project"]}, "opposite_growth": {"chemical_potentials_from_elements_at_0_K_eV": {"O": -1.1}, "in_equilibrium_with": ["the phases into which the crystal would decompose, in its place", "O₂ gas at 1000 K and 1 bar"], "adds_to_formation_energy_eV": 1.08}, "capture_of_a_carrier": {"charge_before": 0, "captures": "hole", "zero_phonon_line_eV": 2.44, "relaxation_energy_eV": 0.89, "mean_phonon_energy_meV": 37, "huang_rhys_factor": 24.2, "classical_barrier_to_nonradiative_capture_eV": 0.67, "emission_peak_if_radiative_eV": 1.54, "emission_width_at_300_K_eV": 0.55}}, "ground_state": {"method": "r²SCAN", "program": "our DFT code", "energy_above_hull_meV_per_atom": 9, "magnetic_order": "none"}, "notes_on_the_results": {"notes": ["Charges from +2 to 0 were calculated, in a supercell of 64 atoms whose images lie 9.9 Å apart. There, at one mean-value k-point, away from Γ, VASP relaxed 20 defect structures with PBEsol, and then, with r²SCAN, the best at each charge that the defect held. A relaxation stops, often at its first step in the second functional, once it is predicted to gain under 4 meV more in the first or 8 meV in the second, and that gain is counted. One that runs out of steps may have up to 50 meV left. The size correction (after Kumagai and Oba) uses a static permittivity of 21 to 41 by axis. Each of three sites of O had its own search through the charges. The numbers here are for the site O3, on which the defect costs least in r²SCAN, to within 0.1 eV, in mid-gap.", "Aligned by the mean electrostatic potential, HSE06's valence-band top lies 0.54 eV below r²SCAN's, and its conduction-band bottom 0.26 eV above r²SCAN's, whose gap is 2.97 eV with the supercell's settings. These values leave out spin–orbit coupling, which narrows the ground state's gap by 0.27 eV. Unless it is said below, a deep level stays put while those edges move, so its depth changes by that edge's shift.", "With r²SCAN, VASP also relaxed the states that are stable or nearly so in a larger supercell, of 144 atoms whose images lie 12.6 Å apart, and corrected them likewise. That changed their energies by +0.02 eV at +2, +0.10 eV at +1 and +0.13 eV at 0. The results include those changes, while the structures, the relaxation that follows a capture and any other state's energy are the first cell's. Counting from the valence-band top, the first cell alone gave (+2/0) at 2.55 eV.", "The level (+2/0) takes more than one electron at once (negative U), and there the charge +1 lies 0.17 eV higher.", "At a charge of +2, its 4 nearest Bi (at first 2.17 to 2.57 Å away) move about 0.25 Å outwards. At a charge of 0, its 4 nearest Bi (at first 2.17 to 2.57 Å away) move by up to 0.1 Å outwards and 0.3 Å inwards.", "These energies put the crystal 9 meV per atom above its competing phases of other formulas, which is within the functional's error, so it is taken as level with them, which narrows the chemical potentials' range or fixes them.", "At a charge of 0 the defect can capture a hole from the valence-band top, which frees 2.44 eV. The atoms then move, by 4.8 amu^½ Å in mass-weighted distance, and give 0.89 eV to phonons, so the emission peaks at 1.54 eV. Of that relaxation, 0.33 eV is the correction for the cell's size, mostly for the ions' polarisation beyond it. The motion and its forces are only those within the cell. By the forces that set off that motion, the phonons' mean energy is 37 meV, and so the Huang–Rhys factor is 24. That makes the band 0.43 eV wide at half its height in the cold, and 0.55 eV at 300 K. The two states' parabolas cross 0.67 eV up, which is the classical barrier to capture without light. Any error in HSE06's gap passes into these energies. This capture is at the level (+1/0), 2.44 eV above the valence-band top and 1.33 eV below the conduction-band bottom. That isn't among the levels above, since the state at a charge of +1 misses being stable by 0.17 eV where it comes nearest. In that state, with one unpaired electron and 48% of the atoms' spin on one Bi, its 4 nearest Bi (at first 2.17 to 2.57 Å away) move by up to 0.2 Å outwards and 0.1 Å inwards. Stiff modes rule the phonons' mean energy, so the Huang–Rhys factor is a lower bound. The hole is taken from its band's edge, though by this method it first traps itself in this crystal, by 0.38 eV, which would lower the zero-phonon line by as much. In our tests in GaN, this method's emission peaks were 0.15 to 0.9 eV too low.", "No run was made at a negative charge, since the search stops where PBEsol shows no level of the defect's own for more electrons, so such a state isn't ruled out.", "The levels on the other sites are only for information, and are from r²SCAN's energies in the first supercell, counted from HSE06's valence-band top. On O1 it costs 1.33 eV more in mid-gap, and has (+2/0) at 1.71 eV. On O2 it costs 0.59 eV more in mid-gap, and has (+2/0) at 1.27 eV. Another site is within 0.1 eV of the cheapest somewhere in the gap, and its donor level may differ from the reported site's by over 0.25 eV, so the real crystal may have both sites' levels.", "A separate search, for the crystal's neutral vacancies, which our DFT code relaxed from a learned potential's guesses, found this defect lower without the larger supercell, with a formation energy at the valence-band top of 0.95 eV at a charge of 0, though perhaps on another site. So a stable charge or a level may be missing or wrong here.", "O₂ is taken as no richer than at 1000 K and 1 bar, and all else is at 0 K. With the Fermi level less than 1.76 eV above the valence-band top its energy is below zero, so it would form until it had pushed the Fermi level back.", "The remaining notes are on the crystal's structure and ground state.", "Learned potentials relaxed some other structures of this formula and put them higher, and DFT didn't calculate them, so one may still be lower.", "Without spin–orbit coupling, a wide gap in r²SCAN of an oxide of Bi is typically within about 10% of the measured edge of absorption."]}, "run_times": {"this_property": ["Our DFT code, r²SCAN single point (16 atoms, 36 k-points): 23 s on 4 vCPUs (Intel Xeon).", "Our DFT code, HSE06 single point with band energies (16 atoms, 24 k-points, bands at 2 k-points): 41 s on 16 vCPUs (AMD EPYC).", "Our DFT code, r²SCAN single point with band energies (16 atoms, 100 k-points, bands at 4 k-points): 21 s on 4 vCPUs (AMD EPYC).", "Our DFT code, r²SCAN DFPT Γ-point phonons, permittivity and Born charges with their ground state (16 atoms, 36 k-points, further k-points of its own for the field's response): 37 s on 16 vCPUs (AMD EPYC).", "Our DFT code, r²SCAN DFPT Γ-point phonons with their ground state (16 atoms, 200 k-points): 93 s on 16 vCPUs (AMD EPYC).", "pydefect, finite-size charge corrections, 22 runs: 2 to 3 s each on 4 vCPUs (AMD EPYC), summing to 51 s.", "Its runs, timed or not, include those on the perfect crystal, and any on an element, but not those behind its hull of competing phases."]}}